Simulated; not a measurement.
{"material": "amorphous Ti₀.₇Al₀.₃O₁.₃₅N₀.₃₄ on GaN", "family": "amorphous insulators on GaN and silicon carbide", "design": {"channel": "GaN", "host": "Ti", "guest": "Al", "share": 0.3, "nitrogen": 0.2}, "what": "one periodic stack of amorphous Ti₀.₇Al₀.₃O₁.₃₅N₀.₃₄ and GaN(0001), with two interfaces", "formula": "Al13Ga120Ti31H18N137O65", "method": "Quenched from the melt with the learned potential PET-MAD, and partly relaxed in r²SCAN with the channel's inner planes held. The barriers use this stack's line-up, HSE06 edges for the channel, and dielectric-dependent PBE0 edges for the vibrating glass. The channel is two mirrored halves, whose backs are capped with hydrogen and face each other across a gap.", "check_against_measurements": {"summary": "Barriers for holes were compared with 18 photoemission values from three groups, mostly of simple oxides on GaN. A change of insulator within one group's values was 0.63 eV off, against 1.03 eV for predicting no change, but among the metal oxides alone it was hardly better than predicting no change. Barriers for electrons failed the same check (1.6 eV off, no better than no change), and oxynitrides, the interface's own dipole and the other properties are unchecked.", "properties": {"barrier for holes": {"bar": "missed, with an error in a change of 0.63 eV, where 0.5 was allowed and predicting no change gives 1.03", "least_change_taken_as_resolved": "0.65 eV"}}, "failed": {"barrier for electrons": "an error in a change of 1.63 eV, against a bar of 0.50 and 1.60 for predicting no change"}}, "known_limit": "Against 12 measured cases on GaN and SiC, ten of this method's conduction edges were within about 0.8 eV, as often high as low. MgO's was about 3 eV too low, and that of an oxide of Al and Ti 1.5 eV too high. So a change in the barrier for electrons between insulators was no better than predicting none.", "caveats": ["By our own rule, a cell is partly crystallised if its cations' strongest Bragg peak is over half a perfect crystal's. Glassy ones have 0.15 to 0.4 of it, and some lie between.", "The hybrid's gaps of these glasses can miss those of real films by about 2 eV either way. Silica's is 9.9 eV against a measured 8.9 (Afanas'ev and Stesmans, 2000), and MgO's barriers on GaN are 2.3 eV for holes and 0.1 for electrons, against a measured 1.2 and 2.8 (Supardan and colleagues, 2019)."], "why_null": "On GaN, this method put the conduction edge about 3 eV too low for MgO, and 1.5 eV too high for an oxide of Al and Ti, so it gives no barrier for electrons for insulators like those.", "against_photoemission": "This very pair wasn't compared. In the check's TiO₂ on GaN, the insulator's conduction edge over the channel's valence edge is 0.53 eV above one group's measured value, and the barrier for holes is 0.34 eV above one group's measured value. Nitrogen moves the valence edge, and this design may miss by another amount.", "quench_ps": 13.8, "partly_crystallised": false, "strongest_bragg_peak_of_the_cations": 0.228, "barriers_ev": {"electrons": null, "holes": -0.151}, "r2scan_gap_at_one_k_point_ev": 1.658, "largest_force_left_ev_angstrom": 0.331, "structure_from_learned_potential": {"lattice_angstrom": [[9.567, 5.524, 0.0], [-9.567, 5.524, 0.0], [0.0, 0.0, 45.593]], "sites_fractional": [["Ga", 0.0074, 0.5027, 0.6138], ["Ga", 0.1679, 0.8337, 0.6181], ["Ga", 0.0039, 0.0036, 0.6147], ["Ga", 0.1737, 0.3341, 0.6156], ["Ga", 0.339, 0.6647, 0.6136], ["Ga", 0.3407, 0.1677, 0.6151], ["Ga", 0.5081, 0.4996, 0.6162], ["Ga", 0.6677, 0.8301, 0.6145], ["Ga", 0.5012, 0.9938, 0.6199], ["Ga", 0.6718, 0.3342, 0.614], ["Ga", 0.8378, 0.6695, 0.613], ["Ga", 0.8379, 0.1681, 0.6147], ["N", 0.1718, 0.6695, 0.6014], ["N", 0.3382, 0.9983, 0.6033], ["N", 0.1732, 0.1684, 0.6013], ["N", 0.3406, 0.4969, 0.6009], ["N", 0.5034, 0.8348, 0.6012], ["N", 0.5057, 0.3331, 0.6006], ["N", 0.6692, 0.6664, 0.6002], ["N", 0.8338, 0.9997, 0.6016], ["N", 0.6667, 0.1619, 0.6026], ["N", 0.8396, 0.5016, 0.601], ["N", 0.0053, 0.8374, 0.6006], ["N", 0.0056, 0.3335, 0.6009], ["Ga", 0.1674, 0.6679, 0.5585], ["Ga", 0.3342, 0.9992, 0.5597], ["Ga", 0.1678, 0.1672, 0.5585], ["Ga", 0.3345, 0.4991, 0.5583], ["Ga", 0.5006, 0.8346, 0.5586], ["Ga", 0.5004, 0.3336, 0.5582], ["Ga", 0.6662, 0.6663, 0.558], ["Ga", 0.8333, 0.9996, 0.5584], ["Ga", 0.6655, 0.1647, 0.5591], ["Ga", 0.8341, 0.5002, 0.558], ["Ga", 0.0016, 0.8343, 0.5584], ["Ga", 0.001, 0.3332, 0.5582], ["N", 0.0, 0.5, 0.5444], ["N", 0.1667, 0.8333, 0.5444], ["N", 0.0, 0.0, 0.5444], ["N", 0.1667, 0.3333, 0.5444], ["N", 0.3333, 0.6667, 0.5444], ["N", 0.3333, 0.1667, 0.5444], ["N", 0.5, 0.5, 0.5444], ["N", 0.6667, 0.8333, 0.5444], ["N", 0.5, 0.0, 0.5444], ["N", 0.6667, 0.3333, 0.5444], ["N", 0.8333, 0.6667, 0.5444], ["N", 0.8333, 0.1667, 0.5444], ["Ga", 0.0, 0.5, 0.5015], ["Ga", 0.1667, 0.8333, 0.5015], ["Ga", 0.0, 0.0, 0.5015], ["Ga", 0.1667, 0.3333, 0.5015], ["Ga", 0.3333, 0.6667, 0.5015], ["Ga", 0.3333, 0.1667, 0.5015], ["Ga", 0.5, 0.5, 0.5015], ["Ga", 0.6667, 0.8333, 0.5015], ["Ga", 0.5, 0.0, 0.5015], ["Ga", 0.6667, 0.3333, 0.5015], ["Ga", 0.8333, 0.6667, 0.5015], ["Ga", 0.8333, 0.1667, 0.5015], ["N", 0.1667, 0.6667, 0.4874], ["N", 0.3333, 1.0, 0.4874], ["N", 0.1667, 0.1667, 0.4874], ["N", 0.3333, 0.5, 0.4874], ["N", 0.5, 0.8333, 0.4874], ["N", 0.5, 0.3333, 0.4874], ["N", 0.6667, 0.6667, 0.4874], ["N", 0.8333, 1.0, 0.4874], ["N", 0.6667, 0.1667, 0.4874], ["N", 0.8333, 0.5, 0.4874], ["N", 0.0, 0.8333, 0.4874], ["N", 1.0, 0.3333, 0.4874], ["Ga", 0.1667, 0.6667, 0.4445], ["Ga", 0.3333, 1.0, 0.4445], ["Ga", 0.1667, 0.1667, 0.4445], ["Ga", 0.3333, 0.5, 0.4445], ["Ga", 0.5, 0.8333, 0.4445], ["Ga", 0.5, 0.3333, 0.4445], ["Ga", 0.6667, 0.6667, 0.4445], ["Ga", 0.8333, 1.0, 0.4445], ["Ga", 0.6667, 0.1667, 0.4445], ["Ga", 0.8333, 0.5, 0.4445], ["Ga", 0.0, 0.8333, 0.4445], ["Ga", 1.0, 0.3333, 0.4445], ["N", 0.0, 0.5, 0.4305], ["N", 0.1667, 0.8333, 0.4305], ["N", 0.0, 0.0, 0.4305], ["N", 0.1667, 0.3333, 0.4305], ["N", 0.3333, 0.6667, 0.4305], ["N", 0.3333, 0.1667, 0.4305], ["N", 0.5, 0.5, 0.4305], ["N", 0.6667, 0.8333, 0.4305], ["N", 0.5, 0.0, 0.4305], ["N", 0.6667, 0.3333, 0.4305], ["N", 0.8333, 0.6667, 0.4305], ["N", 0.8333, 0.1667, 0.4305], ["Ga", 0.0, 0.5, 0.3875], ["Ga", 0.1667, 0.8333, 0.3875], ["Ga", 0.0, 0.0, 0.3875], ["Ga", 0.1667, 0.3333, 0.3875], ["Ga", 0.3333, 0.6667, 0.3875], ["Ga", 0.3333, 0.1667, 0.3875], ["Ga", 0.5, 0.5, 0.3875], ["Ga", 0.6667, 0.8333, 0.3875], ["Ga", 0.5, 0.0, 0.3875], ["Ga", 0.6667, 0.3333, 0.3875], ["Ga", 0.8333, 0.6667, 0.3875], ["Ga", 0.8333, 0.1667, 0.3875], ["N", 0.1667, 0.6667, 0.3735], ["N", 0.3333, 1.0, 0.3735], ["N", 0.1667, 0.1667, 0.3735], ["N", 0.3333, 0.5, 0.3735], ["N", 0.5, 0.8333, 0.3735], ["N", 0.5, 0.3333, 0.3735], ["N", 0.6667, 0.6667, 0.3735], ["N", 0.8333, 1.0, 0.3735], ["N", 0.6667, 0.1667, 0.3735], ["N", 0.8333, 0.5, 0.3735], ["N", 0.0, 0.8333, 0.3735], ["N", 1.0, 0.3333, 0.3735], ["H", 0.3333, 1.0, 0.3511], ["H", 0.1667, 0.1667, 0.3511], ["H", 0.3333, 0.5, 0.3511], ["H", 0.5, 0.8333, 0.3511], ["H", 0.6667, 0.6667, 0.3511], ["H", 0.6667, 0.1667, 0.3511], ["H", 0.8333, 0.5, 0.3511], ["H", 0.0, 0.8333, 0.3511], ["H", 1.0, 0.3333, 0.3511], ["Ga", 0.9945, 0.4969, 0.9978], ["Ga", 0.1635, 0.8337, 0.9973], ["Ga", 0.993, 0.9959, 0.0011], ["Ga", 0.1622, 0.3363, 0.0016], ["Ga", 0.3295, 0.6634, 0.9979], ["Ga", 0.3278, 0.1628, 0.0023], ["Ga", 0.4906, 0.4982, 0.0013], ["Ga", 0.6601, 0.834, 0.0027], ["Ga", 0.4904, 0.9977, 0.0001], ["Ga", 0.6594, 0.3333, 0.9992], ["Ga", 0.8312, 0.668, 0.0075], ["Ga", 0.8362, 0.1658, 0.9993], ["N", 0.162, 0.6647, 0.0116], ["N", 0.3278, 0.9974, 0.0152], ["N", 0.1606, 0.1654, 0.0134], ["N", 0.3293, 0.5018, 0.0154], ["N", 0.4918, 0.8323, 0.0143], ["N", 0.496, 0.3331, 0.0147], ["N", 0.6613, 0.6653, 0.0138], ["N", 0.8277, 0.9989, 0.0156], ["N", 0.6641, 0.1662, 0.0109], ["N", 0.8271, 0.498, 0.0138], ["N", 0.999, 0.8321, 0.0151], ["N", 0.994, 0.3331, 0.0151], ["Ga", 0.1664, 0.6665, 0.0555], ["Ga", 0.3326, 0.999, 0.0573], ["Ga", 0.1659, 0.1669, 0.057], ["Ga", 0.3325, 0.5009, 0.0575], ["Ga", 0.4976, 0.8328, 0.0571], ["Ga", 0.5, 0.3333, 0.0573], ["Ga", 0.6647, 0.6664, 0.058], ["Ga", 0.8331, 0.0007, 0.0576], ["Ga", 0.6667, 0.1662, 0.056], ["Ga", 0.8332, 0.498, 0.0575], ["Ga", 0.0024, 0.8349, 0.0579], ["Ga", 0.999, 0.3333, 0.0572], ["N", 0.0, 0.5, 0.071], ["N", 0.1667, 0.8333, 0.071], ["N", 0.0, 0.0, 0.071], ["N", 0.1667, 0.3333, 0.071], ["N", 0.3333, 0.6667, 0.071], ["N", 0.3333, 0.1667, 0.071], ["N", 0.5, 0.5, 0.071], ["N", 0.6667, 0.8333, 0.071], ["N", 0.5, 0.0, 0.071], ["N", 0.6667, 0.3333, 0.071], ["N", 0.8333, 0.6667, 0.071], ["N", 0.8333, 0.1667, 0.071], ["Ga", 0.0, 0.5, 0.1139], ["Ga", 0.1667, 0.8333, 0.1139], ["Ga", 0.0, 0.0, 0.1139], ["Ga", 0.1667, 0.3333, 0.1139], ["Ga", 0.3333, 0.6667, 0.1139], ["Ga", 0.3333, 0.1667, 0.1139], ["Ga", 0.5, 0.5, 0.1139], ["Ga", 0.6667, 0.8333, 0.1139], ["Ga", 0.5, 0.0, 0.1139], ["Ga", 0.6667, 0.3333, 0.1139], ["Ga", 0.8333, 0.6667, 0.1139], ["Ga", 0.8333, 0.1667, 0.1139], ["N", 0.1667, 0.6667, 0.128], ["N", 0.3333, 1.0, 0.128], ["N", 0.1667, 0.1667, 0.128], ["N", 0.3333, 0.5, 0.128], ["N", 0.5, 0.8333, 0.128], ["N", 0.5, 0.3333, 0.128], ["N", 0.6667, 0.6667, 0.128], ["N", 0.8333, 1.0, 0.128], ["N", 0.6667, 0.1667, 0.128], ["N", 0.8333, 0.5, 0.128], ["N", 0.0, 0.8333, 0.128], ["N", 1.0, 0.3333, 0.128], ["Ga", 0.1667, 0.6667, 0.1709], ["Ga", 0.3333, 1.0, 0.1709], ["Ga", 0.1667, 0.1667, 0.1709], ["Ga", 0.3333, 0.5, 0.1709], ["Ga", 0.5, 0.8333, 0.1709], ["Ga", 0.5, 0.3333, 0.1709], ["Ga", 0.6667, 0.6667, 0.1709], ["Ga", 0.8333, 1.0, 0.1709], ["Ga", 0.6667, 0.1667, 0.1709], ["Ga", 0.8333, 0.5, 0.1709], ["Ga", 0.0, 0.8333, 0.1709], ["Ga", 1.0, 0.3333, 0.1709], ["N", 0.0, 0.5, 0.1849], ["N", 0.1667, 0.8333, 0.1849], ["N", 0.0, 0.0, 0.1849], ["N", 0.1667, 0.3333, 0.1849], ["N", 0.3333, 0.6667, 0.1849], ["N", 0.3333, 0.1667, 0.1849], ["N", 0.5, 0.5, 0.1849], ["N", 0.6667, 0.8333, 0.1849], ["N", 0.5, 0.0, 0.1849], ["N", 0.6667, 0.3333, 0.1849], ["N", 0.8333, 0.6667, 0.1849], ["N", 0.8333, 0.1667, 0.1849], ["Ga", 0.0, 0.5, 0.2279], ["Ga", 0.1667, 0.8333, 0.2279], ["Ga", 0.0, 0.0, 0.2279], ["Ga", 0.1667, 0.3333, 0.2279], ["Ga", 0.3333, 0.6667, 0.2279], ["Ga", 0.3333, 0.1667, 0.2279], ["Ga", 0.5, 0.5, 0.2279], ["Ga", 0.6667, 0.8333, 0.2279], ["Ga", 0.5, 0.0, 0.2279], ["Ga", 0.6667, 0.3333, 0.2279], ["Ga", 0.8333, 0.6667, 0.2279], ["Ga", 0.8333, 0.1667, 0.2279], ["N", 0.1667, 0.6667, 0.2419], ["N", 0.3333, 1.0, 0.2419], ["N", 0.1667, 0.1667, 0.2419], ["N", 0.3333, 0.5, 0.2419], ["N", 0.5, 0.8333, 0.2419], ["N", 0.5, 0.3333, 0.2419], ["N", 0.6667, 0.6667, 0.2419], ["N", 0.8333, 1.0, 0.2419], ["N", 0.6667, 0.1667, 0.2419], ["N", 0.8333, 0.5, 0.2419], ["N", 0.0, 0.8333, 0.2419], ["N", 1.0, 0.3333, 0.2419], ["H", 0.3333, 1.0, 0.2643], ["H", 0.1667, 0.1667, 0.2643], ["H", 0.3333, 0.5, 0.2643], ["H", 0.5, 0.8333, 0.2643], ["H", 0.6667, 0.6667, 0.2643], ["H", 0.6667, 0.1667, 0.2643], ["H", 0.8333, 0.5, 0.2643], ["H", 0.0, 0.8333, 0.2643], ["H", 1.0, 0.3333, 0.2643], ["O", 0.1532, 0.6191, 0.7973], ["Ti", 0.9849, 0.8589, 0.6747], ["O", 0.2556, 0.1179, 0.7552], ["O", 0.8337, 0.2809, 0.9146], ["Ti", 0.1849, 0.811, 0.6969], ["Ti", 0.51, 0.688, 0.7795], ["Ti", 0.2571, 0.9353, 0.7654], ["O", 0.7946, 0.6868, 0.8576], ["Ti", 0.4449, 0.2195, 0.7385], ["O", 0.0597, 0.8682, 0.7552], ["N", 0.007, 0.028, 0.6561], ["Ti", 0.9764, 0.2903, 0.7254], ["O", 0.1339, 0.5663, 0.8587], ["Ti", 0.412, 0.7186, 0.8727], ["O", 0.8397, 0.6942, 0.653], ["O", 0.1456, 0.8501, 0.8544], ["Ti", 0.7264, 0.9511, 0.7367], ["Al", 0.8701, 0.536, 0.725], ["Ti", 0.3521, 0.9964, 0.869], ["Ti", 0.5382, 0.5776, 0.8458], ["O", 0.7793, 0.3637, 0.859], ["N", 0.3391, 0.5684, 0.9004], ["O", 0.7904, 0.5274, 0.908], ["N", 0.3258, 0.0675, 0.9025], ["N", 0.521, 0.3997, 0.7552], ["O", 0.706, 0.5132, 0.7033], ["O", 0.2514, 0.7748, 0.7513], ["O", 0.1672, 0.8706, 0.959], ["Ti", 0.1826, 0.5078, 0.6728], ["Al", 0.5051, 0.0236, 0.6977], ["O", 0.8658, 0.3744, 0.7077], ["O", 0.0159, 0.5161, 0.7485], ["O", 0.4995, 0.9583, 0.6608], ["O", 0.9281, 0.1129, 0.8139], ["N", 0.0703, 0.1838, 0.7084], ["N", 0.9456, 0.4535, 0.9583], ["O", 0.0057, 0.3138, 0.8551], ["Ti", 0.447, 0.4801, 0.7293], ["N", 0.3633, 0.5667, 0.754], ["O", 0.6683, 0.7617, 0.7571], ["N", 0.1411, 0.8288, 0.6587], ["O", 0.4902, 0.8303, 0.7915], ["O", 0.1136, 0.3567, 0.9115], ["O", 0.6371, 0.3813, 0.8158], ["Ti", 0.219, 0.6073, 0.7406], ["O", 0.6458, 0.8468, 0.9624], ["Ti", 0.9974, 0.133, 0.8513], ["Al", 0.36, 0.2523, 0.8794], ["Al", 0.9569, 0.4427, 0.8442], ["N", 0.3766, 0.3103, 0.7072], ["O", 0.447, 0.9721, 0.9586], ["N", 0.8306, 0.0552, 0.8731], ["O", 0.822, 0.1037, 0.7096], ["O", 0.3586, 0.5446, 0.846], ["Ti", 0.8744, 0.7865, 0.7674], ["O", 0.578, 0.5908, 0.8044], ["O", 0.574, 0.1017, 0.87], ["O", 0.4087, 0.1632, 0.8487], ["Ti", 0.8105, 0.9618, 0.9426], ["Ti", 0.1879, 0.4265, 0.8733], ["O", 0.6923, 0.3328, 0.6546], ["O", 0.5603, 0.9011, 0.7116], ["O", 0.9708, 0.9482, 0.8549], ["O", 0.0101, 0.4786, 0.6554], ["Al", 0.9688, 0.7915, 0.8397], ["O", 0.9667, 0.6199, 0.829], ["O", 0.369, 0.3351, 0.9157], ["Ti", 0.7889, 0.8623, 0.8744], ["Ti", 0.7298, 0.5018, 0.8699], ["Al", 0.9939, 0.3234, 0.9415], ["Ti", 0.0846, 0.046, 0.7358], ["O", 0.6451, 0.8037, 0.6554], ["N", 0.8242, 0.5821, 0.7654], ["O", 0.1573, 0.3757, 0.9627], ["O", 0.8547, 0.1924, 0.6564], ["O", 0.9059, 0.811, 0.8046], ["N", 0.5563, 0.2094, 0.7059], ["Ti", 0.1913, 0.735, 0.8307], ["Ti", 0.7996, 0.4087, 0.934], ["O", 0.9368, 0.9461, 0.9635], ["O", 0.5589, 0.4948, 0.6549], ["O", 0.3654, 0.8303, 0.8484], ["N", 0.3439, 0.6414, 0.6541], ["O", 0.8818, 0.156, 0.9594], ["Ti", 0.723, 0.1218, 0.8908], ["Ti", 0.4825, 0.8473, 0.939], ["O", 0.4024, 0.8329, 0.9045], ["O", 0.3645, 0.6689, 0.9574], ["O", 0.9014, 0.9672, 0.7503], ["O", 0.9989, 0.6933, 0.7077], ["Al", 0.6056, 0.2343, 0.8374], ["N", 0.5403, 0.4328, 0.869], ["Ti", 0.8426, 0.1841, 0.7929], ["O", 0.3398, 0.9631, 0.7133], ["Al", 0.5531, 0.0116, 0.7856], ["O", 0.2372, 0.8866, 0.8021], ["O", 0.661, 0.995, 0.9205], ["O", 0.8247, 0.8148, 0.6988], ["Al", 0.921, 0.1028, 0.6787], ["O", 0.1495, 0.4387, 0.7119], ["O", 0.4551, 0.0739, 0.7668], ["Al", 0.305, 0.0076, 0.9412], ["Ti", 0.6934, 0.6454, 0.6812], ["O", 0.457, 0.4704, 0.9617], ["O", 0.3532, 0.1647, 0.962], ["O", 0.9809, 0.2623, 0.7629], ["Al", 0.6453, 0.4805, 0.7859], ["O", 0.5257, 0.6337, 0.7008], ["N", 0.5915, 0.7534, 0.8648], ["O", 0.9051, 0.3767, 0.806], ["O", 0.2582, 0.6817, 0.7009], ["Al", 0.8415, 0.341, 0.6699], ["Ti", 0.4959, 0.7681, 0.6779], ["Ti", 0.5275, 0.3211, 0.6794], ["O", 0.6328, 0.3485, 0.9571], ["Al", 0.465, 0.3291, 0.946], ["O", 0.2023, 0.2555, 0.8652], ["Ti", 0.3062, 0.4649, 0.9328], ["Ti", 0.1979, 0.1706, 0.6816], ["N", 0.1346, 0.9937, 0.7009], ["Ti", 0.9705, 0.5458, 0.787], ["O", 0.8096, 0.8513, 0.9126], ["O", 0.6536, 0.135, 0.8133], ["O", 0.3635, 0.1963, 0.6558], ["O", 0.1795, 0.3436, 0.6571], ["N", 0.7125, 0.0563, 0.7647]]}, "structure_after_r2scan": {"lattice_angstrom": [[9.567, 5.524, 0.0], [-9.567, 5.524, 0.0], [0.0, 0.0, 45.593]], "sites_fractional": [["Ga", 0.0035, 0.5, 0.6145], ["Ga", 0.1632, 0.8302, 0.6183], ["Ga", 0.0002, 0.001, 0.6151], ["Ga", 0.1705, 0.3318, 0.6157], ["Ga", 0.3337, 0.6617, 0.6131], ["Ga", 0.3368, 0.1659, 0.6156], ["Ga", 0.5036, 0.4964, 0.6148], ["Ga", 0.6627, 0.8265, 0.6145], ["Ga", 0.4969, 0.9913, 0.6197], ["Ga", 0.6685, 0.3327, 0.6151], ["Ga", 0.8336, 0.6669, 0.6133], ["Ga", 0.8346, 0.1664, 0.6152], ["N", 0.1667, 0.6666, 0.6012], ["N", 0.3342, 0.9962, 0.6035], ["N", 0.1696, 0.166, 0.6014], ["N", 0.3362, 0.4943, 0.6004], ["N", 0.4996, 0.8325, 0.6011], ["N", 0.5027, 0.3294, 0.6006], ["N", 0.6664, 0.6646, 0.5998], ["N", 0.83, 0.9976, 0.6019], ["N", 0.6638, 0.1607, 0.603], ["N", 0.8362, 0.4994, 0.6014], ["N", 0.0012, 0.8349, 0.6008], ["N", 0.0024, 0.3315, 0.6012], ["Ga", 0.1664, 0.6675, 0.5586], ["Ga", 0.3337, 0.999, 0.5599], ["Ga", 0.1675, 0.167, 0.5587], ["Ga", 0.3338, 0.4988, 0.5582], ["Ga", 0.5002, 0.8344, 0.5586], ["Ga", 0.5002, 0.3328, 0.5583], ["Ga", 0.6663, 0.6665, 0.5579], ["Ga", 0.8328, 0.9996, 0.5587], ["Ga", 0.6652, 0.1648, 0.5595], ["Ga", 0.8337, 0.4999, 0.5584], ["Ga", 0.001, 0.834, 0.5586], ["Ga", 0.0007, 0.3331, 0.5585], ["N", 0.0, 0.5, 0.5444], ["N", 0.1667, 0.8333, 0.5444], ["N", 0.0, 0.0, 0.5444], ["N", 0.1667, 0.3333, 0.5444], ["N", 0.3333, 0.6667, 0.5444], ["N", 0.3333, 0.1667, 0.5444], ["N", 0.5, 0.5, 0.5444], ["N", 0.6667, 0.8333, 0.5444], ["N", 0.5, 0.0, 0.5444], ["N", 0.6667, 0.3333, 0.5444], ["N", 0.8333, 0.6667, 0.5444], ["N", 0.8333, 0.1667, 0.5444], ["Ga", 0.0, 0.5, 0.5015], ["Ga", 0.1667, 0.8333, 0.5015], ["Ga", 0.0, 0.0, 0.5015], ["Ga", 0.1667, 0.3333, 0.5015], ["Ga", 0.3333, 0.6667, 0.5015], ["Ga", 0.3333, 0.1667, 0.5015], ["Ga", 0.5, 0.5, 0.5015], ["Ga", 0.6667, 0.8333, 0.5015], ["Ga", 0.5, 0.0, 0.5015], ["Ga", 0.6667, 0.3333, 0.5015], ["Ga", 0.8333, 0.6667, 0.5015], ["Ga", 0.8333, 0.1667, 0.5015], ["N", 0.1667, 0.6667, 0.4874], ["N", 0.3333, 1.0, 0.4874], ["N", 0.1667, 0.1667, 0.4874], ["N", 0.3333, 0.5, 0.4874], ["N", 0.5, 0.8333, 0.4874], ["N", 0.5, 0.3333, 0.4874], ["N", 0.6667, 0.6667, 0.4874], ["N", 0.8333, 1.0, 0.4874], ["N", 0.6667, 0.1667, 0.4874], ["N", 0.8333, 0.5, 0.4874], ["N", 0.0, 0.8333, 0.4874], ["N", 1.0, 0.3333, 0.4874], ["Ga", 0.1667, 0.6667, 0.4445], ["Ga", 0.3333, 1.0, 0.4445], ["Ga", 0.1667, 0.1667, 0.4445], ["Ga", 0.3333, 0.5, 0.4445], ["Ga", 0.5, 0.8333, 0.4445], ["Ga", 0.5, 0.3333, 0.4445], ["Ga", 0.6667, 0.6667, 0.4445], ["Ga", 0.8333, 1.0, 0.4445], ["Ga", 0.6667, 0.1667, 0.4445], ["Ga", 0.8333, 0.5, 0.4445], ["Ga", 0.0, 0.8333, 0.4445], ["Ga", 1.0, 0.3333, 0.4445], ["N", 0.0, 0.5, 0.4305], ["N", 0.1667, 0.8333, 0.4305], ["N", 0.0, 0.0, 0.4305], ["N", 0.1667, 0.3333, 0.4305], ["N", 0.3333, 0.6667, 0.4305], ["N", 0.3333, 0.1667, 0.4305], ["N", 0.5, 0.5, 0.4305], ["N", 0.6667, 0.8333, 0.4305], ["N", 0.5, 0.0, 0.4305], ["N", 0.6667, 0.3333, 0.4305], ["N", 0.8333, 0.6667, 0.4305], ["N", 0.8333, 0.1667, 0.4305], ["Ga", 0.0, 0.5, 0.3875], ["Ga", 0.1667, 0.8333, 0.3875], ["Ga", 0.0, 0.0, 0.3875], ["Ga", 0.1667, 0.3333, 0.3875], ["Ga", 0.3333, 0.6667, 0.3875], ["Ga", 0.3333, 0.1667, 0.3875], ["Ga", 0.5, 0.5, 0.3875], ["Ga", 0.6667, 0.8333, 0.3875], ["Ga", 0.5, 0.0, 0.3875], ["Ga", 0.6667, 0.3333, 0.3875], ["Ga", 0.8333, 0.6667, 0.3875], ["Ga", 0.8333, 0.1667, 0.3875], ["N", 0.1667, 0.6667, 0.3735], ["N", 0.3333, 1.0, 0.3735], ["N", 0.1667, 0.1667, 0.3735], ["N", 0.3333, 0.5, 0.3735], ["N", 0.5, 0.8333, 0.3735], ["N", 0.5, 0.3333, 0.3735], ["N", 0.6667, 0.6667, 0.3735], ["N", 0.8333, 1.0, 0.3735], ["N", 0.6667, 0.1667, 0.3735], ["N", 0.8333, 0.5, 0.3735], ["N", 0.0, 0.8333, 0.3735], ["N", 1.0, 0.3333, 0.3735], ["H", 0.3333, 1.0, 0.3511], ["H", 0.1667, 0.1667, 0.3511], ["H", 0.3333, 0.5, 0.3511], ["H", 0.5, 0.8333, 0.3511], ["H", 0.6667, 0.6667, 0.3511], ["H", 0.6667, 0.1667, 0.3511], ["H", 0.8333, 0.5, 0.3511], ["H", 0.0, 0.8333, 0.3511], ["H", 1.0, 0.3333, 0.3511], ["Ga", 0.9998, 0.5016, 0.9973], ["Ga", 0.1672, 0.8372, 0.9973], ["Ga", 0.9965, 0.0005, 0.9991], ["Ga", 0.1662, 0.3402, 0.0015], ["Ga", 0.335, 0.668, 0.9978], ["Ga", 0.332, 0.1667, 0.0022], ["Ga", 0.4939, 0.5005, 0.0009], ["Ga", 0.6656, 0.8394, 0.0014], ["Ga", 0.4945, 0.0007, 0.0004], ["Ga", 0.6638, 0.3364, 0.9984], ["Ga", 0.8336, 0.6705, 0.0067], ["Ga", 0.8411, 0.1691, 0.9983], ["N", 0.1669, 0.669, 0.0118], ["N", 0.3315, 0.0008, 0.0153], ["N", 0.1641, 0.1685, 0.0132], ["N", 0.3338, 0.5054, 0.0154], ["N", 0.4977, 0.8363, 0.0144], ["N", 0.5008, 0.3362, 0.0146], ["N", 0.6643, 0.669, 0.0134], ["N", 0.8328, 0.0022, 0.0151], ["N", 0.6684, 0.1697, 0.0109], ["N", 0.8307, 0.5009, 0.0134], ["N", 0.0011, 0.836, 0.0143], ["N", 0.9977, 0.3369, 0.0149], ["Ga", 0.1671, 0.6669, 0.0553], ["Ga", 0.333, 0.9994, 0.0573], ["Ga", 0.1659, 0.167, 0.0566], ["Ga", 0.3329, 0.5013, 0.0573], ["Ga", 0.4986, 0.8332, 0.0568], ["Ga", 0.5006, 0.3337, 0.0571], ["Ga", 0.6649, 0.6669, 0.0575], ["Ga", 0.8337, 0.0011, 0.0571], ["Ga", 0.6674, 0.1668, 0.0557], ["Ga", 0.8335, 0.4983, 0.057], ["Ga", 0.0026, 0.8356, 0.0573], ["Ga", 0.9993, 0.3337, 0.0568], ["N", 0.0, 0.5, 0.071], ["N", 0.1667, 0.8333, 0.071], ["N", 0.0, 0.0, 0.071], ["N", 0.1667, 0.3333, 0.071], ["N", 0.3333, 0.6667, 0.071], ["N", 0.3333, 0.1667, 0.071], ["N", 0.5, 0.5, 0.071], ["N", 0.6667, 0.8333, 0.071], ["N", 0.5, 0.0, 0.071], ["N", 0.6667, 0.3333, 0.071], ["N", 0.8333, 0.6667, 0.071], ["N", 0.8333, 0.1667, 0.071], ["Ga", 0.0, 0.5, 0.1139], ["Ga", 0.1667, 0.8333, 0.1139], ["Ga", 0.0, 0.0, 0.1139], ["Ga", 0.1667, 0.3333, 0.1139], ["Ga", 0.3333, 0.6667, 0.1139], ["Ga", 0.3333, 0.1667, 0.1139], ["Ga", 0.5, 0.5, 0.1139], ["Ga", 0.6667, 0.8333, 0.1139], ["Ga", 0.5, 0.0, 0.1139], ["Ga", 0.6667, 0.3333, 0.1139], ["Ga", 0.8333, 0.6667, 0.1139], ["Ga", 0.8333, 0.1667, 0.1139], ["N", 0.1667, 0.6667, 0.128], ["N", 0.3333, 1.0, 0.128], ["N", 0.1667, 0.1667, 0.128], ["N", 0.3333, 0.5, 0.128], ["N", 0.5, 0.8333, 0.128], ["N", 0.5, 0.3333, 0.128], ["N", 0.6667, 0.6667, 0.128], ["N", 0.8333, 1.0, 0.128], ["N", 0.6667, 0.1667, 0.128], ["N", 0.8333, 0.5, 0.128], ["N", 0.0, 0.8333, 0.128], ["N", 1.0, 0.3333, 0.128], ["Ga", 0.1667, 0.6667, 0.1709], ["Ga", 0.3333, 1.0, 0.1709], ["Ga", 0.1667, 0.1667, 0.1709], ["Ga", 0.3333, 0.5, 0.1709], ["Ga", 0.5, 0.8333, 0.1709], ["Ga", 0.5, 0.3333, 0.1709], ["Ga", 0.6667, 0.6667, 0.1709], ["Ga", 0.8333, 1.0, 0.1709], ["Ga", 0.6667, 0.1667, 0.1709], ["Ga", 0.8333, 0.5, 0.1709], ["Ga", 0.0, 0.8333, 0.1709], ["Ga", 1.0, 0.3333, 0.1709], ["N", 0.0, 0.5, 0.1849], ["N", 0.1667, 0.8333, 0.1849], ["N", 0.0, 0.0, 0.1849], ["N", 0.1667, 0.3333, 0.1849], ["N", 0.3333, 0.6667, 0.1849], ["N", 0.3333, 0.1667, 0.1849], ["N", 0.5, 0.5, 0.1849], ["N", 0.6667, 0.8333, 0.1849], ["N", 0.5, 0.0, 0.1849], ["N", 0.6667, 0.3333, 0.1849], ["N", 0.8333, 0.6667, 0.1849], ["N", 0.8333, 0.1667, 0.1849], ["Ga", 0.0, 0.5, 0.2279], ["Ga", 0.1667, 0.8333, 0.2279], ["Ga", 0.0, 0.0, 0.2279], ["Ga", 0.1667, 0.3333, 0.2279], ["Ga", 0.3333, 0.6667, 0.2279], ["Ga", 0.3333, 0.1667, 0.2279], ["Ga", 0.5, 0.5, 0.2279], ["Ga", 0.6667, 0.8333, 0.2279], ["Ga", 0.5, 0.0, 0.2279], ["Ga", 0.6667, 0.3333, 0.2279], ["Ga", 0.8333, 0.6667, 0.2279], ["Ga", 0.8333, 0.1667, 0.2279], ["N", 0.1667, 0.6667, 0.2419], ["N", 0.3333, 1.0, 0.2419], ["N", 0.1667, 0.1667, 0.2419], ["N", 0.3333, 0.5, 0.2419], ["N", 0.5, 0.8333, 0.2419], ["N", 0.5, 0.3333, 0.2419], ["N", 0.6667, 0.6667, 0.2419], ["N", 0.8333, 1.0, 0.2419], ["N", 0.6667, 0.1667, 0.2419], ["N", 0.8333, 0.5, 0.2419], ["N", 0.0, 0.8333, 0.2419], ["N", 1.0, 0.3333, 0.2419], ["H", 0.3333, 1.0, 0.2643], ["H", 0.1667, 0.1667, 0.2643], ["H", 0.3333, 0.5, 0.2643], ["H", 0.5, 0.8333, 0.2643], ["H", 0.6667, 0.6667, 0.2643], ["H", 0.6667, 0.1667, 0.2643], ["H", 0.8333, 0.5, 0.2643], ["H", 0.0, 0.8333, 0.2643], ["H", 1.0, 0.3333, 0.2643], ["O", 0.1274, 0.6102, 0.8024], ["Ti", 0.9697, 0.8483, 0.6752], ["O", 0.2519, 0.0987, 0.7562], ["O", 0.8532, 0.2948, 0.915], ["Ti", 0.1737, 0.7992, 0.6965], ["Ti", 0.5101, 0.6717, 0.7795], ["Ti", 0.254, 0.9157, 0.7662], ["O", 0.7723, 0.6732, 0.8563], ["Ti", 0.4387, 0.1986, 0.7399], ["O", 0.0582, 0.8505, 0.7551], ["N", 0.9987, 0.0192, 0.6565], ["Ti", 0.973, 0.2742, 0.7276], ["O", 0.1319, 0.5506, 0.8599], ["Ti", 0.4186, 0.7184, 0.8727], ["O", 0.8262, 0.6879, 0.6531], ["O", 0.1126, 0.8147, 0.8559], ["Ti", 0.7225, 0.9325, 0.7354], ["Al", 0.8942, 0.5246, 0.7297], ["Ti", 0.3942, 0.9998, 0.8737], ["Ti", 0.5514, 0.5789, 0.8468], ["O", 0.7747, 0.3248, 0.8609], ["N", 0.3461, 0.5726, 0.9014], ["O", 0.8076, 0.5212, 0.9018], ["N", 0.3506, 0.0766, 0.9042], ["N", 0.5158, 0.3754, 0.7572], ["O", 0.6396, 0.4982, 0.7043], ["O", 0.2503, 0.7539, 0.7548], ["O", 0.173, 0.8758, 0.9591], ["Ti", 0.1755, 0.4982, 0.673], ["Al", 0.4957, 0.0144, 0.6978], ["O", 0.86, 0.3659, 0.7095], ["O", 0.0174, 0.4997, 0.7524], ["O", 0.4888, 0.9521, 0.6606], ["O", 0.9279, 0.0975, 0.8186], ["N", 0.0695, 0.1761, 0.7093], ["N", 0.9614, 0.4704, 0.9573], ["O", 0.0111, 0.2992, 0.8576], ["Ti", 0.4681, 0.4687, 0.7282], ["N", 0.3699, 0.5573, 0.7532], ["O", 0.6663, 0.7423, 0.7561], ["N", 0.1287, 0.8158, 0.6587], ["O", 0.4877, 0.812, 0.7922], ["O", 0.1263, 0.3564, 0.9119], ["O", 0.6554, 0.3713, 0.8171], ["Ti", 0.2266, 0.5939, 0.74], ["O", 0.6601, 0.8634, 0.9615], ["Ti", 0.0112, 0.1236, 0.8549], ["Al", 0.3747, 0.2494, 0.8789], ["Al", 0.9563, 0.4229, 0.846], ["N", 0.3689, 0.2992, 0.7085], ["O", 0.4544, 0.9781, 0.9593], ["N", 0.8606, 0.053, 0.884], ["O", 0.8213, 0.0946, 0.7101], ["O", 0.3672, 0.5465, 0.8477], ["Ti", 0.8738, 0.7705, 0.7666], ["O", 0.5767, 0.5718, 0.8054], ["O", 0.5904, 0.0756, 0.8692], ["O", 0.4322, 0.1548, 0.8502], ["Ti", 0.8216, 0.9707, 0.9382], ["Ti", 0.1968, 0.4276, 0.8731], ["O", 0.6904, 0.3354, 0.6556], ["O", 0.5574, 0.8986, 0.7114], ["O", 0.9619, 0.9303, 0.8559], ["O", 0.0038, 0.472, 0.6561], ["Al", 0.947, 0.769, 0.8403], ["O", 0.9206, 0.5733, 0.8349], ["O", 0.3825, 0.3384, 0.9146], ["Ti", 0.7871, 0.8508, 0.8772], ["Ti", 0.7393, 0.4862, 0.8636], ["Al", 0.0061, 0.3334, 0.9416], ["Ti", 0.0827, 0.0364, 0.7365], ["O", 0.6296, 0.7897, 0.6548], ["N", 0.8191, 0.5608, 0.7656], ["O", 0.167, 0.3855, 0.9631], ["O", 0.8492, 0.1882, 0.6571], ["O", 0.9025, 0.7889, 0.8041], ["N", 0.5466, 0.1987, 0.7057], ["Ti", 0.1882, 0.7397, 0.8331], ["Ti", 0.8152, 0.4221, 0.9326], ["O", 0.9509, 0.9659, 0.9606], ["O", 0.5453, 0.4893, 0.6534], ["O", 0.3621, 0.8267, 0.85], ["N", 0.3273, 0.6373, 0.6534], ["O", 0.8914, 0.168, 0.9594], ["Ti", 0.7502, 0.1353, 0.891], ["Ti", 0.4956, 0.8572, 0.9393], ["O", 0.4151, 0.8437, 0.9044], ["O", 0.3788, 0.6831, 0.9582], ["O", 0.9, 0.9498, 0.7502], ["O", 0.9882, 0.674, 0.7081], ["Al", 0.6163, 0.2153, 0.8368], ["N", 0.5475, 0.4271, 0.8666], ["Ti", 0.8474, 0.1629, 0.7941], ["O", 0.3301, 0.9446, 0.7142], ["Al", 0.5547, 0.992, 0.7847], ["O", 0.2373, 0.8827, 0.8041], ["O", 0.6698, 0.0162, 0.9219], ["O", 0.811, 0.8072, 0.6986], ["Al", 0.9183, 0.0998, 0.6788], ["O", 0.1361, 0.4293, 0.7126], ["O", 0.4549, 0.0544, 0.7665], ["Al", 0.3153, 0.0119, 0.9423], ["Ti", 0.6674, 0.6447, 0.6787], ["O", 0.4638, 0.4706, 0.9614], ["O", 0.3621, 0.1702, 0.9623], ["O", 0.9876, 0.2438, 0.7648], ["Al", 0.6419, 0.4619, 0.7872], ["O", 0.5062, 0.633, 0.6994], ["N", 0.5983, 0.7633, 0.8648], ["O", 0.9074, 0.3516, 0.8082], ["O", 0.2584, 0.676, 0.7013], ["Al", 0.8358, 0.3365, 0.6714], ["Ti", 0.4778, 0.7611, 0.6779], ["Ti", 0.5206, 0.3189, 0.6811], ["O", 0.6455, 0.3571, 0.9561], ["Al", 0.4746, 0.3316, 0.9452], ["O", 0.2116, 0.2446, 0.8653], ["Ti", 0.3131, 0.4612, 0.9321], ["Ti", 0.1914, 0.1587, 0.6819], ["N", 0.125, 0.9795, 0.7011], ["Ti", 0.9528, 0.5196, 0.79], ["O", 0.7885, 0.8194, 0.9153], ["O", 0.6555, 0.1147, 0.8123], ["O", 0.3529, 0.1922, 0.6562], ["O", 0.1713, 0.3356, 0.6571], ["N", 0.7172, 0.0355, 0.7651]]}, "definitions": "The barrier for holes is the channel's valence edge less the insulator's, and that for electrons is the insulator's conduction edge less the channel's. By our own rule, the glass's valence edge passes over one filled level for every 20 anions, which in oxides usually puts it 0.2 to 0.7 eV under the highest, and with nitrogen can put it further. Its conduction edge passes over up to as many empty levels that are spread over fewer than ten atoms.", "run_times": ["r²SCAN and HSE06 on the channel's crystal (4 atoms): 11 s on 16 vCPUs (Intel Xeon).", "melt, quench and vibrations of the glass with PET-MAD, 6 runs (110 atoms): 1,560 to 2,005 s each on 4 vCPUs (AMD EPYC).", "r²SCAN relaxation of the glass in the DFT code, 6 runs (110 atoms): 157 to 852 s each on 16 vCPUs (AMD EPYC).", "levels of the glass in the DFT code, once with HSE06 and twice with dielectric-dependent PBE0, 6 runs (110 atoms): 272 to 704 s each on 16 vCPUs (AMD EPYC, Intel Xeon).", "melt and quench of the insulator on the channel with PET-MAD, 10 runs (294 atoms): 1,050 to 2,943 s each on 16 vCPUs (AMD EPYC).", "r²SCAN relaxation of the stack in the DFT code, 10 runs (384 atoms): 366 to 888 s each on 16 vCPUs (AMD EPYC, Intel Xeon)."]}